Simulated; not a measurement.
{"formula": "ZrSe3", "space_group": "P2_1/m", "property": "each d shell's own U and V, and the gap and moments with them", "method": {"name": "linear response for U and V in r²SCAN, starting from the crystal as relaxed in r²SCAN+rVV10", "program": "dft", "settings": {"element": "Zr"}, "run_in": "r²SCAN+U+V", "as_run": ["The DFT code calculated U and V by linear response in r²SCAN, without spin and with no atom moved, and repeated that until they were self-consistent."], "by_quantity": ["band gap: r²SCAN with its own U and V"], "in_general": "U, the repulsion within a d shell, and V, that with the ligands' p shells, come from their occupations' response to shifted levels, self-consistently in r²SCAN, on the ground state's structure and magnetic order. A U belongs to its functional and orbitals, here the 2+ ions'. Gaps missed measured ones by 0.4 eV on average in chlorides, bromides and chalcogenides, and 1 in oxides. MnF₂'s is over 3 eV too narrow. The DFT code calculates the states, their responses and each U and V. Our own scripts take means, gaps and orbitals' shares from its outputs, and the middle of any V that it gives only as a range.", "caveats": ["U and V are calculated, but the orbitals on which they act were chosen here partly for giving gaps nearer to some measured ones, perhaps including this crystal's."]}, "notes": ["The DFT code calculated U and V by linear response in r²SCAN, without spin and with no atom moved, and repeated that until they were self-consistent."], "values": {"mean_U_by_linear_response_in_r²SCAN_in_eV": 3.06, "mean_V_to_the_ligands_by_linear_response_in_r²SCAN_in_eV": 0.35, "band_gap_by_r²SCAN+U+V_in_eV": 0.73, "band_gap_by_r²SCAN+U_with_its_own_U_and_no_V_in_eV": 0.72, "largest_moment_of_an_atom_by_r²SCAN+U+V_in_μB": 0}, "structure": {"cell": {"a": 5.438, "b": 3.762, "c": 9.494, "beta": 97.56}, "sites": [["Zr", "2e", 0.2144, 0.25, 0.3435], ["Se", "2e", 0.0446, 0.25, 0.8267], ["Se", "2e", 0.6141, 0.25, 0.8326], ["Se", "2e", 0.737, 0.25, 0.4456]], "relaxed_in": "r²SCAN+rVV10", "starting_structure": "a measured one from the Crystallography Open Database"}, "notes_on_the_results": {"notes": ["U: Zr 3.06 eV. V: Zr–Se 0.34 eV at 2.73 Å and 0.38 eV at 2.88 Å, with 0.33 eV at lengths between.", "Raising the d levels of one Zr atom drives electrons out of its shell at 0.554 per eV with the potential held, and at 0.214 once the other electrons have responded. U is roughly the difference of those two rates' reciprocals.", "Occupations of the natural d orbitals, out of 1: Zr, 2.30 electrons, 0.30, 0.28, 0.25, 0.22, 0.11 of each spin.", "Band gap: U and V give 0.73 eV, the same U alone gives 0.72 eV, and plain r²SCAN gives 0.62 eV.", "Within 0.3 eV of the k-mesh's band edges, the valence band is 86% Se p and 13% Zr d, and the conduction band 84% Se p and 6% Zr d. Here d is counted on the 2+ ions' orbitals."]}, "run_times": {"this_calculation": ["r²SCAN+U+V self-consistent Hubbard parameters by DFPT with ground states and bands (8 atoms, 8 k-points, 8-point q-mesh): 3.2 min on 16 vCPUs (AMD EPYC)."]}}